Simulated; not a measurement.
{"formula": "Ba4Y2Cu5PdO14", "space_group": "Fmmm", "property": "orbital make-up of the electronic states", "method": {"name": "r²SCAN+U (U = 3 eV on Cu), with Löwdin's projections of the states", "program": "our DFT code", "known_error": "In our tests on eleven compounds of Cr to Ni, VASP's U, which acts on other orbitals than our DFT code's, gave the d states 1 to 9 points more of the valence edge, in one made the lowest empty state another band's, and moved the d states' centre up by up to 0.4 eV and the anion's p down by up to 0.6 in the five where those were compared, while another choice of orbitals often changes a share by 10 to 60% of itself."}, "notes": ["Our DFT code projects the states on free atoms' orbitals, made orthogonal by Löwdin's method, and our own script averages over energy, so counts and shares are approximate.", "A shell's centre is the mean energy of the middle 80% of its filled states, over all its element's atoms, and its marks are the means around their 10% and 90% points. Its count includes its share of the bonds, so a formally empty shell has one too.", "What a shell has below the lowest energy that is counted, as in the 2s bands of N, O and F, is left out, so its count can be short.", "Energies are from the Fermi level, and states are counted down to −12 eV, or −17 for Ba 5p. A shell may have gaps between its marks, so its centre is a mean and needn't be a level. Weight in a distant band can pull a mark far out, and the centre too.", "The U lowers the filled states of the shell that it acts on and raises the empty ones, so these figures depend on its size.", "Densities of states are of both spins, and are converged to about 5%, except beside narrow peaks and in dips. Those at the Fermi level are averaged over about 0.1 eV, so beside a steep edge they take in its tail.", "The rest of the states lies in shells that aren't named, such as most elements' outer s, or in no orbital, as between the atoms. Most metals' empty p shells aren't projected on, so their neighbours' counts and shares take in part of that weight.", "The empty d shell of Ba is projected on for the shares, and not for the counts.", "The d shells of Ba and Y are wide enough to take in part of the neighbours' states, so their weight in the filled states and at the Fermi level can be too high.", "These states are calculated without spin–orbit coupling, which would split Ba 5p.", "The remaining notes are on the crystal's structure and ground state.", "r²SCAN+U can choose the wrong magnetic order, or give one to a crystal that really has none."], "caution": "The crystal's structure or ground state is in some doubt; see the notes after the results.", "structure": {"cell": {"a": 7.685, "b": 7.786, "c": 23.492}, "sites": [["Ba", "16j", 0.25, 0.25, 0.0945], ["Y", "8f", 0.25, 0.25, 0.25], ["Cu", "4a", 0, 0, 0], ["Cu", "8i", 0, 0, 0.1798], ["Cu", "8i", 0, 0, 0.3197], ["Pd", "4b", 0, 0, 0.5], ["O", "8h", 0, 0.242, 0], ["O", "8i", 0, 0, 0.0789], ["O", "8i", 0, 0, 0.417], ["O", "16m", 0, 0.2497, 0.1893], ["O", "16n", 0.2496, 0, 0.1895]], "relaxed_in": "r²SCAN+U (U = 3 eV on Cu)", "starting_structure": "a calculated one from the Alexandria database"}, "values": {"filled_shells": {"Ba 5p": {"electrons_per_atom": 5.9, "centre_eV": -11.01, "lower_mark_eV": -11.4, "upper_mark_eV": -9.7}, "Y 4d": {"electrons_per_atom": 1.2, "centre_eV": -3.22, "lower_mark_eV": -5.7, "upper_mark_eV": -1.4}, "Cu 3d": {"electrons_per_atom": 9.2, "centre_eV": -3.89, "lower_mark_eV": -5.5, "upper_mark_eV": -1.5}, "Pd 4d": {"electrons_per_atom": 8.3, "centre_eV": -3.16, "lower_mark_eV": -5.6, "upper_mark_eV": -0.5}, "O 2p": {"electrons_per_atom": 5.1, "centre_eV": -2.49, "lower_mark_eV": -5.4, "upper_mark_eV": -0.7}}, "states_at_the_fermi_level_per_eV_per_atom": 0.18, "mean_states_per_eV_per_atom_in_ranges_from_the_fermi_level": {"−1.5 to 0 eV": 0.82, "−0.3 to 0 eV": 0.25, "0 to 0.3 eV": 0.18, "0 to 1.5 eV": 0.092}, "shares_at_the_fermi_level_percent": {"O 2p": 62, "Pd 4d": 18, "Cu 3d": 13, "Ba 5d": 2, "the rest": 5}, "states_at_the_fermi_level_per_eV_per_atom_of_its_element": {"Ba 5d": 0.025, "Y 4d": 0.006, "Cu 3d": 0.12, "Pd 4d": 0.84, "O 2p": 0.2}}, "ground_state": {"method": "r²SCAN+U", "program": "our DFT code", "energy_above_hull_meV_per_atom": 27, "magnetic_order": "ferrimagnetic", "kind_of_order_is_decided_in_this_method": false}, "notes_on_the_results": {"notes": ["Within 1.5 eV of the Fermi level the density of states, per eV and atom and averaged over about 0.1 eV, is highest (1.33) at −1.05 eV. It stays above half of that from −2.33 to −0.43 eV, which reaches beyond those 1.5 eV. Within 1.5 eV of the Fermi level it is lowest (0.031) at +1.05 eV.", "The remaining notes are on the crystal's structure and ground state.", "The magnetic order is undecided, since the lowest states are too close to rank with confidence.", "The electrons with a U may settle in several states, and this is the lowest that a search found in this cell.", "The crystal comes out as a metal with its U, which suits insulators: a U favours moments, and an order of charges or orbitals that would open a gap can be missed."]}, "run_times": {"this_property": ["Our DFT code, r²SCAN+U single point with density of states, 2 runs (26 atoms, 7×7×7 k-mesh, 13×13×13 k-mesh for the density of states, spin-polarised): 4.7 to 5.4 min each on 16 vCPUs (AMD EPYC).", "Of these, the runs added for the analysis of the shells (methods run: r²SCAN+U) used 75 vCPU-minutes.", "Of these, the runs added for the analysis of the Fermi level (methods run: r²SCAN+U) used 86 vCPU-minutes.", "A calculation may also rest on runs that weren't added for it."]}}